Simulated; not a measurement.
{"formula": "CeRu2Si2", "space_group": "I4/mmm", "property": "the elastic constants, and the bulk, shear and Young's moduli, in HSE06+D3", "method": {"name": "small strains in HSE06, starting from the crystal as relaxed in HSE06+D3", "program": "dft", "run_in": "HSE06+D3", "as_run": ["There are no reliable elastic constants in HSE06+D3. A cell's moments in r²SCAN differ between the two k-meshes, so it can't correct for the coarse k-mesh."], "in_general": "The crystal is relaxed in HSE06, with D3 dispersion if its ground state is in HSE06+D3 or has layers, chains or molecules, and strained slightly along each independent direction, in its magnetic order. Each cell's atoms are relaxed on a coarse k-mesh, and r²SCAN's change of stress on a fine one corrects for that, except in magnetic, correlated or nearly gapless insulators. The moduli are Hill's means at 0 K. The DFT code relaxes the crystal and each strained cell's atoms, and gives the stresses. Our own scripts combine them and fit the constants."}, "caution": "Some of these results are doubtful; see the notes after them.", "values": {"bulk_modulus_in_HSE06+D3_in_GPa": null, "shear_modulus_in_HSE06+D3_in_GPa": null, "Young's_modulus_in_HSE06+D3_in_GPa": null}, "structure": {"cell": {"a": 4.155, "c": 9.546}, "sites": [["Ce", "2a", 0, 0, 0], ["Ru", "4d", 0, 0.5, 0.25], ["Si", "4e", 0, 0, 0.3633]], "relaxed_in": "HSE06+D3", "starting_structure": "a measured one from the Crystallography Open Database"}, "notes_on_the_results": {"notes": ["There are no reliable elastic constants in HSE06+D3. A cell's moments in r²SCAN differ between the two k-meshes, so it can't correct for the coarse k-mesh.", "A linear fit to the stresses all the same gives, in GPa, C₁₁ = 303, C₁₂ = 136, C₁₃ = 82.1, C₃₃ = 210, C₄₄ = 86.3, C₆₆ = 144 (atoms relaxed under strains of about 2%, x along a and y in the plane of a and b, averaged over magnetic domains). Hill's mean of those gives a bulk modulus of 153 GPa and a shear modulus of 95.1 GPa. These numbers may be far off, and don't count as results."]}, "run_times": {"this_calculation": ["r²SCAN+rVV10 relaxation in a fixed cell for the elastic constants, 18 runs (10 atoms, 10×10×10 k-mesh, spin-polarised): from 1.9 min (4 steps) to 14 min (5 steps) on 16 vCPUs (AMD EPYC), summing to 87 min.", "HSE06+D3 relaxation in a fixed cell for the elastic constants, 9 runs (10 atoms, 81 k-points, spin-polarised): from 8.1 min (4 steps) to 28 min (6 steps) on 16 vCPUs (AMD EPYC), summing to 2.6 h.", "r²SCAN+rVV10 single point for the elastic constants, 18 runs (10 atoms, spin-polarised): from 80 s (81 k-points) to 7.2 min (90 k-points) on 4 vCPUs (Intel Xeon), summing to 42 min.", "r²SCAN+rVV10 single point for the elastic constants, 34 runs (10 atoms, spin-polarised): from 22 s (81 k-points) to 9.4 min (10×10×10 k-mesh) on 16 vCPUs, summing to 67 min.", "r²SCAN+rVV10 single point for the elastic constants, with its SCF unconverged (10 atoms, 10×10×10 k-mesh, spin-polarised): 2.5 min on 16 vCPUs (AMD EPYC).", "HSE06+D3 single point for the elastic constants, 8 runs (10 atoms, 90 k-points, spin-polarised): 7.8 to 32 min each on 16 vCPUs, summing to 2.2 h.", "Together these used 122 vCPU-hours."]}}